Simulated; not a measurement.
{"formula": "InGa7Sb8", "space_group": "F-43m", "property": "Seebeck coefficient against doping and temperature", "of": {"carriers": "electrons"}, "method": {"name": "Boltzmann equation at a constant relaxation time, on HSE06's bands with spin–orbit coupling, as our own script fitted them to its levels and r²SCAN's", "program": "The DFT code and BoltzTraP2 26.3.1", "known_error": "In our tests on five undoped semimetals at 300 K, it had the wrong sign in two, and missed the measured coefficients by 8 to 79 μV/K, while it gave another, Fe₂VAl, a false gap of about 1 eV. In later tests with the DFT code on ScAs and WSi₂, whose bands overlap by over 1 eV, it had the right signs, and missed their small coefficients by up to 7 μV/K. In our tests on 16 doped crystals with gaps under 1 eV in r²SCAN, it missed 66 measured coefficients by 20 μV/K in the median, and nine in ten by under 70."}, "notes": ["BoltzTraP2 interpolated the bands from 60 k-points that symmetry leaves distinct, and misses further points near the edges by about 1 meV.", "Each mass is that of one parabolic band with as many electrons and the same conductivity or Seebeck coefficient. Those are of the electrons alone, and count the undoped crystal's own among them.", "While one sign of carrier conducts, the coefficient depends on how the relaxation time changes with energy, and not on its length. The second set of values has scattering in proportion to the density of states, which in doped crystals missed measurements by more, nearly always falling short, and sometimes had the wrong sign.", "Doping only moves the Fermi level in the static crystal's bands, which is crude at 10²¹ per cm³. Phonon drag and polarons are left out, and whether the crystal can be so doped or so heated isn't calculated.", "The remaining notes are on the crystal's structure and ground state.", "With spin–orbit coupling a gap in r²SCAN+rVV10 is usually too narrow, so it needn't be nearer the real one than the gap without."], "caution": "Some of these results are doubtful; see the notes after them.", "structure": {"cell": {"a": 12.317}, "sites": [["In", "4a", 0, 0, 0], ["Ga", "4b", 0.5, 0.5, 0.5], ["Ga", "24g", 0.0002, 0.25, 0.25], ["Sb", "16e", 0.375, 0.375, 0.375], ["Sb", "16e", 0.8707, 0.8707, 0.8707]], "relaxed_in": "r²SCAN+rVV10", "starting_structure": "an ordered model of a disordered alloy, made by putting other elements into a structure from the Materials Project or the Crystallography Open Database and relaxing it with the learned potential PET-OMat"}, "values": {"net_doping_per_cm3": [1e+18, 1e+19, 1e+20, 1e+21], "seebeck_coefficient_microvolt_per_K": {"300 K": [-110, -53, -74, null], "600 K": [-219, -148, -129, null], "900 K": [-279, -244, -171, null]}, "seebeck_coefficient_with_scattering_by_density_of_states_microvolt_per_K": {"300 K": [-52, 33, -21, null], "600 K": [-120, 6, 17, null], "900 K": [-177, -43, 29, null]}, "conductivity_over_relaxation_time_1e18_per_ohm_m_s": {"300 K": [0.54, 2.8, 16, null], "600 K": [0.42, 2.5, 16, null], "900 K": [0.39, 2.1, 15, null]}, "undoped_seebeck_coefficient_microvolt_per_K": {"300 K": -527, "600 K": -248, "900 K": -177}, "undoped_seebeck_coefficient_with_scattering_by_density_of_states_microvolt_per_K": {"300 K": -683, "600 K": -331, "900 K": -225}, "undoped_conductivity_over_relaxation_time_1e18_per_ohm_m_s": {"300 K": 0.00024, "600 K": 0.037, "900 K": 0.24}, "undoped_carriers_of_each_sign_per_cm3": {"300 K": 320000000000000.0, "600 K": 6.6e+16, "900 K": 6.7e+17}, "fermi_level_above_the_conduction_band_bottom_eV": {"300 K": [0.08, 0.26, 0.43, null], "600 K": [0.03, 0.21, 0.41, null], "900 K": [-0.04, 0.14, 0.37, null]}, "conductivity_mass_in_electron_masses": {"300 K": [0.052, 0.1, 0.17, null], "600 K": [0.068, 0.11, 0.18, null], "900 K": [0.1, 0.13, 0.19, null]}, "seebeck_mass_in_electron_masses": {"300 K": [0.041, 0.084, 0.55, null], "600 K": [0.057, 0.14, 0.53, null], "900 K": [0.13, 0.22, 0.53, null]}, "highest_power_factor_over_relaxation_time_1e10_W_per_m_K2_s": {"300 K": 9.0, "600 K": 29, "900 K": 52}, "doping_at_that_power_factor_per_cm3": {"300 K": 1e+20, "600 K": 2e+20, "900 K": 3e+20}, "seebeck_coefficient_at_that_power_factor_microvolt_per_K": {"300 K": -68, "600 K": -101, "900 K": -124}, "with_a_coefficient_of_at_least_100_microvolt_per_K": {"highest_power_factor_over_relaxation_time_1e10_W_per_m_K2_s": {"300 K": 0.67}, "doping_at_that_power_factor_per_cm3": {"300 K": 7e+17}, "seebeck_coefficient_at_that_power_factor_microvolt_per_K": {"300 K": -131}}, "gap_of_these_bands_eV": 0.42}, "ground_state": {"method": "r²SCAN+rVV10", "program": "dft", "energy_above_hull_meV_per_atom": 10, "magnetic_order": "none"}, "notes_on_the_results": {"notes": ["The bands are r²SCAN's, corrected by a fit to HSE06's own levels at 45 k-points. Near the edges the fit misses a point that is left out of it by about 6 meV, on average.", "The bands have a gap of 0.42 eV, against a gap of 0.05 eV in r²SCAN with spin–orbit coupling. HSE06 was made self-consistent on a thin k-mesh, which can widen a narrow gap by about 0.05 eV.", "Within 0.3 eV of their bottom, the conduction bands have minima at Γ (one valley).", "The undoped crystal's own electrons and holes change the coefficient by 10 μV/K or more up to 10¹⁸ per cm³ at 900 K, and the second set's often at heavier doping and lower temperature too. Those values hang on the gap, and on giving electrons and holes the same relaxation time.", "The undoped values hang on the gap, and the coefficient above all on the assumption that electrons and holes have the same relaxation time. At 300 and 600 K they hold only for a perfect crystal, since a real one's defects can outnumber so few carriers.", "A null Seebeck coefficient at one doping is where the Fermi level would lie over 0.5 eV beyond the gap, which wasn't calculated.", "The highest power factor is sought among the dopings of 10¹⁷ to 10²¹ per cm³ that give the coefficient the carriers' own sign, and leave the Fermi level within 0.5 eV of the gap. At 900 K it is still rising at one of those limits. At 300 K its coefficient is under 100 μV/K in size, so the carriers' own conduction of heat would leave a poor thermoelectric.", "The remaining notes are on the crystal's structure and ground state.", "In r²SCAN+rVV10, a gap as narrow as this crystal's is often half the real one, or less."]}, "run_times": {"this_property": ["r²SCAN single point, 2 runs (16 atoms): 11 s (3×3×3 k-mesh) and 11 s (5×5×5 k-mesh) on 4 vCPUs (AMD EPYC).", "r²SCAN single point with band energies, 3 runs (16 atoms, 4×4×4 k-mesh): from 8 s (bands at 2 k-points) to 17 s (bands at 20 k-points) on 4 vCPUs (AMD EPYC), summing to 35 s.", "r²SCAN+SOC single point with band energies, 6 runs (16 atoms, 4×4×4 k-mesh): from 19 s (bands at 2 k-points) to 60 s (bands at 40 k-points) on 16 vCPUs (AMD EPYC), summing to 3.2 min.", "Gaussian-process model of a hybrid's correction to the bands, 4 runs: 1 to 2 s each on 4 vCPUs (AMD EPYC), summing to 6 s.", "HSE06+SOC single point with band energies, 6 runs (16 atoms, 2×2×2 k-mesh, light settings): from 2.3 min (bands at 6 k-points) to 3.5 min (bands at 9 k-points) on 32 vCPUs (AMD EPYC), summing to 17 min.", "BoltzTraP2, band interpolation and Boltzmann transport (16 atoms, 32 bands, 60 irreducible k-points): 7 s on 4 vCPUs (AMD EPYC).", "BoltzTraP2, band interpolation and search for valleys (16 atoms, 32 bands, 60 irreducible k-points): 5 s on 4 vCPUs (AMD EPYC).", "Together these used 10 vCPU-hours."]}}